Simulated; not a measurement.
{"formula": "Sr2(CN2)Cl2", "space_group": "C2/m", "property": "point defect", "of": {"defect": "interstitial Sr"}, "method": {"name": "HSE06 supercell at one k-point, with the atoms held where r²SCAN left them after a search in PBEsol, and corrected for its size", "program": "VASP 6.6.1, with our DFT code for the band gap and the permittivities, and pydefect 0.10.1 for the correction"}, "notes": ["Charges from +2 to −4 were calculated, in a supercell of 56 atoms whose images lie 11.2 Å apart. There, at one mean-value k-point, away from Γ, VASP relaxed 17 defect structures with PBEsol, and then, with r²SCAN, the best at each charge that the defect held. A relaxation stops, often at its first step in the second functional, once it is predicted to gain under 4 meV more in the first or 8 meV in the second, and that gain is counted. One that runs out of steps may have up to 50 meV left. The size correction (after Kumagai and Oba) uses a static permittivity of 6.3 to 7.9 by axis.", "VASP then ran HSE06 on six of the defect's structures and on the perfect cell, with the atoms held. Those are the states that were stable in r²SCAN or might become so, and the hybrid hasn't tested any other charge. The valence-band top is the perfect cell's highest level, moved by r²SCAN's step from its k-point to the true top, and the gap of 5.5 eV is HSE06's by our DFT code.", "Only its likeliest places were calculated, so a lower one may have been missed. Only the nearest neighbours are listed, so longer bonds may be left out.", "The remaining notes are on the crystal's structure and ground state.", "The gap in r²SCAN is typically 20 to 30% too narrow, by our tests."], "caution": "Some of these results are doubtful; see the notes after them.", "values": {"host_band_gap_eV": 5.46, "stable_charges": [2, 0], "further_charges_may_be_stable": true, "transition_levels": [{"charges": "+2/0", "above_valence_band_eV": 3.96, "below_conduction_band_eV": 1.5}]}, "structure": {"cell": {"a": 9.655, "b": 4.267, "c": 7.275, "beta": 97.98}, "sites": [["Sr", "4i", 0.3179, 0, 0.2284], ["C", "2a", 0, 0, 0], ["N", "4i", 0.1151, 0, 0.946], ["Cl", "4i", 0.37, 0, 0.6488]], "relaxed_in": "r²SCAN", "starting_structure": "a measured one from the Crystallography Open Database"}, "ground_state": {"method": "r²SCAN", "program": "our DFT code", "energy_above_hull_meV_per_atom": 0, "magnetic_order": "none"}, "notes_on_the_results": {"notes": ["The study in r²SCAN has these doubts. A charge more negative than 0 would be unusual for this defect, and isn't counted. Whether a charge more negative than 0 is stable isn't known, since that turns on an energy that this method can't give. The hybrid ran only on its structures, so a level beside a charge of −2 isn't settled here either.", "As the Fermi level rises through the gap, the defect's charge seems to go from +2 to 0, then −2. (+2/0) lies 3.96 eV above the valence-band top and 1.50 eV below the conduction-band bottom. It takes more than one electron at once (negative U), and there the charge +1 lies 0.17 eV higher. (0/−2) isn't settled, and came out 5.36 eV above the valence-band top and 0.11 eV below the conduction-band bottom. It takes more than one electron at once (negative U), and there the charge −1 lies 0.25 eV higher.", "Counting from the valence-band top, the study from r²SCAN's energies, in the same gap, has (+2/0) at 3.93 eV; (0/−2) at 5.27 eV. Not all of that study's levels are settled.", "At a charge of +2, it has 2 N at 2.79 Å, 6 Cl at 2.82 to 3.54 Å and 2 C at 3.36 Å. At a charge of 0, it has 1 N at 2.50 Å, 1 C at 2.59 Å and 5 Cl at 2.86 to 3.02 Å, and one C atom has moved 0.8 Å towards it. At a charge of −2, it has 4 N at 2.34 to 2.72 Å, 2 C at 2.66 to 2.76 Å and 2 Cl at 2.89 to 3.01 Å, and one Sr atom has moved 1.8 Å away from it.", "That near the conduction-band bottom, and at so high a charge, (0/−2) may not lie in the gap at all, given the error of the correction for the cell's size. At a charge of −2 the defect has more electrons than its kind usually holds. The extra electrons may be trapped on the host's atoms beside it, and no run shows whether they would be lower if trapped far away.", "HSE06 often makes so wide a gap too narrow, by a few tenths of an eV or, in the widest, by over 2 eV, so levels may lie further from one edge or both than is given, and one just inside the true gap may be missed."], "on_the_method": {"known_error": "This sort of defect wasn't checked systematically, but donors' levels deeper than 0.1 eV were 0.3 eV from measured ones on average, and anion vacancies' 0.5 eV."}}, "run_times": {"this_property": ["Our DFT code, r²SCAN single point (7 atoms, 72 k-points): 5 s on 4 vCPUs (AMD EPYC).", "Our DFT code, HSE06 single point with band energies (7 atoms, 36 k-points, bands at 3 k-points): 30 s on 16 vCPUs (Intel Xeon).", "Our DFT code, r²SCAN single point with band energies (7 atoms, 162 k-points, bands at 4 k-points): 5 s on 4 vCPUs (AMD EPYC).", "Our DFT code, r²SCAN DFPT Γ-point phonons, permittivity and Born charges with their ground state (7 atoms, 72 k-points, further k-points of its own for the field's response): 8 s on 16 vCPUs (AMD EPYC).", "pydefect, finite-size charge corrections, 27 runs: 1 to 3 s each on 4 vCPUs, summing to 57 s.", "Its runs, timed or not, include those on the perfect crystal, and the semilocal search for the defect's structures."]}}